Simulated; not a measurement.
{"formula": "Sc4Hf3O12", "space_group": "P1", "property": "band gap", "method": {"name": "HSE06, without phonons or spin–orbit coupling, but for the values that name the coupling", "program": "dft", "known_error": "In our tests on crystals other than halides to which it gave 4 to 6 eV, HSE06 missed 14 measured band gaps by 0.4 eV on average, nearly always too narrow, and 28 edges of absorption by as much, either way."}, "notes": ["HSE06's band edges were sought on its k-mesh, at points where the ground state's bands lie at or near their edges, and where its own levels pointed to a narrower gap. So a place that symmetry doesn't fix is usually taken from those bands, and is only rough.", "The change that spin–orbit coupling makes to the gap is from HSE06 made self-consistent with it.", "Coordinates of k are in the reciprocal axes of the conventional cell."], "values": {"band_gap_eV": 5.99, "gap_type": "indirect", "valence_top_at": "near k = (−0.52, 0.1, 0.29)", "conduction_bottom_at": "zone-boundary point k = (−0.5, 0.5, 0.5)", "least_direct_gap_eV": 6.05, "least_direct_gap_at": "near k = (0.43, −0.57, 0)", "band_gap_with_spin_orbit_eV": 5.99, "least_direct_gap_with_spin_orbit_eV": 6.04}, "structure": {"cell": {"a": 6.14, "b": 6.152, "c": 18.028, "alpha": 96.67, "beta": 96.77, "gamma": 99.67}, "sites": [["Sc", "1a", 0, 0, 0], ["Sc", "1a", 0.0018, 0.1083, 0.8238], ["Sc", "1a", 0.1225, 0.7715, 0.4054], ["Sc", "1a", 0.1323, 0.6571, 0.5815], ["Sc", "1a", 0.2297, 0.5852, 0.7626], ["Sc", "1a", 0.3291, 0.3241, 0.3336], ["Sc", "1a", 0.3376, 0.441, 0.1579], ["Sc", "1a", 0.3891, 0.2122, 0.5351], ["Sc", "1a", 0.4623, 0.9886, 0.9164], ["Sc", "1a", 0.5628, 0.9155, 0.0957], ["Sc", "1a", 0.6649, 0.6614, 0.667], ["Sc", "1a", 0.7971, 0.3207, 0.2507], ["Hf", "1a", 0.0661, 0.8849, 0.2012], ["Hf", "1a", 0.2222, 0.5137, 0.9713], ["Hf", "1a", 0.4585, 0.1037, 0.7392], ["Hf", "1a", 0.554, 0.8434, 0.305], ["Hf", "1a", 0.6448, 0.7758, 0.4919], ["Hf", "1a", 0.732, 0.5524, 0.8673], ["Hf", "1a", 0.7916, 0.4361, 0.0742], ["Hf", "1a", 0.8862, 0.1858, 0.6375], ["Hf", "1a", 0.9045, 0.2529, 0.4337], ["O", "1a", 0.0208, 0.4405, 0.3461], ["O", "1a", 0.0328, 0.4625, 0.8435], ["O", "1a", 0.0938, 0.3066, 0.5608], ["O", "1a", 0.1019, 0.3283, 0.0626], ["O", "1a", 0.1657, 0.226, 0.7231], ["O", "1a", 0.1786, 0.2215, 0.2216], ["O", "1a", 0.2181, 0.1906, 0.9305], ["O", "1a", 0.2185, 0.1895, 0.4277], ["O", "1a", 0.2297, 0.8899, 0.3092], ["O", "1a", 0.2518, 0.9126, 0.8088], ["O", "1a", 0.2844, 0.8628, 0.0103], ["O", "1a", 0.3, 0.8625, 0.5132], ["O", "1a", 0.3579, 0.7855, 0.6768], ["O", "1a", 0.3674, 0.7947, 0.1776], ["O", "1a", 0.4354, 0.6511, 0.394], ["O", "1a", 0.4489, 0.6395, 0.9033], ["O", "1a", 0.4989, 0.5567, 0.0587], ["O", "1a", 0.5103, 0.5529, 0.5573], ["O", "1a", 0.5524, 0.521, 0.2638], ["O", "1a", 0.5588, 0.5233, 0.761], ["O", "1a", 0.5611, 0.2237, 0.6429], ["O", "1a", 0.5871, 0.2427, 0.1426], ["O", "1a", 0.6184, 0.2082, 0.8484], ["O", "1a", 0.6216, 0.1972, 0.3472], ["O", "1a", 0.692, 0.1171, 0.0106], ["O", "1a", 0.6905, 0.1232, 0.5095], ["O", "1a", 0.7693, 0.9938, 0.7284], ["O", "1a", 0.7843, 0.9716, 0.2388], ["O", "1a", 0.8253, 0.8953, 0.3968], ["O", "1a", 0.8477, 0.8884, 0.8886], ["O", "1a", 0.8815, 0.8603, 0.5947], ["O", "1a", 0.8907, 0.5499, 0.9754], ["O", "1a", 0.8925, 0.8527, 0.0942], ["O", "1a", 0.8962, 0.5763, 0.4765], ["O", "1a", 0.951, 0.5415, 0.1832], ["O", "1a", 0.9546, 0.5329, 0.676]], "relaxed_in": "r²SCAN", "starting_structure": "a calculated one from the Materials Project"}, "ground_state": {"method": "r²SCAN", "program": "dft", "energy_above_hull_meV_per_atom": 15, "band_gap_eV": 4.76, "band_gap_with_spin_orbit_eV": 4.75, "magnetic_order": "none"}, "run_times": {"this_property": ["HSE06 single point with band energies, 2 runs (57 atoms, 9 k-points): 60 s (bands at 3 k-points) and 97 s (bands at 10 k-points) on 32 vCPUs (AMD EPYC).", "HSE06+SOC single point with band energies (57 atoms, 9 k-points, bands at 3 k-points): 15 min on 32 vCPUs (AMD EPYC).", "Together these used 9.3 vCPU-hours."]}}